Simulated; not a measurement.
{"formula": "K2BaCd2O4", "space_group": "C2/m", "property": "relaxed structure and formation energy", "method": {"name": "r²SCAN", "program": "dft", "known_error": "On oxides and halides in our tests, it missed measured formation enthalpies by 0.07 eV per atom and volumes by 1% on average. Its competing phases and elements may have used any of our builds. Put on one zero, their energies agreed within 0.13 meV per atom in nine of ten, but about one magnetic run in fifty ended in another state."}, "notes": ["A learned potential took the relaxation's first steps, and DFT finished it. No distortion of lower symmetry was looked for, except any that an order of spins or orbitals brings, so the crystal may be unstable against one.", "The hull is built from a list of measured and predicted phases of these elements, in the same method. Most of those were relaxed by a learned potential and then loosely by DFT, which in a few left the potential's cell as it was.", "A label such as O1 counts that element's sites, in the structure's order.", "The formation energy is relative to bcc K, bcc Ba, hcp Cd and O₂ molecules.", "Our list of phases has no other structure of this formula, so none was compared.", "The gap of an oxide of Zn, Cd, In or tetravalent Sn in r²SCAN is often half the real one."], "structure": {"cell": {"a": 12.619, "b": 3.828, "c": 9.259, "beta": 126.92}, "sites": [["K", "4i", 0.1825, 0, 0.789], ["Ba", "2a", 0, 0, 0], ["Cd", "4i", 0.373, 0, 0.6216], ["O", "4i", 0.2224, 0, 0.3381], ["O", "4i", 0.4339, 0, 0.1371]], "relaxed_in": "r²SCAN", "before_relaxation": {"source": "a calculated one from the Alexandria database", "space_group": "C2/m", "cell": {"a": 12.881, "b": 3.897, "c": 9.408, "beta": 127.17}, "sites": [["K", "4i", 0.1797, 0, 0.7872], ["Ba", "2a", 0, 0, 0], ["Cd", "4i", 0.3713, 0, 0.6225], ["O", "4i", 0.2236, 0, 0.3366], ["O", "4i", 0.4344, 0, 0.1364]]}}, "values": {"formation_energy_eV_per_atom": -1.618, "energy_above_hull_meV_per_atom": 16, "cohesive_energy_eV_per_atom": 3.53, "band_gap_eV": 1.81, "gap_is_direct": false, "least_direct_gap_eV": 1.85, "density_g_per_cm3": 4.68, "volume_Å3_per_atom": 19.86, "magnetic_order": "none", "dimensions_of_bonding": 3, "is_polar": false, "nearest_neighbours_Å": {"Cd–O": 2.1, "Ba–O": 2.67, "K–O": 2.74}, "neighbours": {"K": "5 O (2 at 2.74 and 3 at 2.86 Å) [KO₅ square pyramid]", "Ba": "6 O (2 at 2.67 and 4 at 2.69 Å) [BaO₆ octahedron, angles 82 to 98°]", "Cd": "4 O (1 at 2.10, 1 at 2.12 and 2 at 2.41 Å, the nearest two 157° apart) [CdO₄, with angles of 92, 102, 105 and 157°]", "O1": "3 Cd (1 at 2.12 and 2 at 2.41 Å), 1 Ba at 2.67 Å and 2 K at 2.86 Å", "O2": "1 Cd at 2.10 Å, 2 Ba at 2.69 Å and 3 K (2 at 2.74 and 1 at 2.86 Å)"}, "shortest_distances_of_other_pairs_Å": {"Cd–Cd": 3.16, "Ba–Cd": 3.43, "K–Cd": 3.56, "K–K": 3.72, "K–Ba": 3.76, "Ba–Ba": 3.83}, "lowest_mixture_of_other_formulas": [{"formula": "K2CdO2", "space_group": "Pbcn", "share_of_atoms": 0.556, "formation_energy_eV_per_atom": -1.298, "structure_is_from": "the Materials Project"}, {"formula": "BaCdO2", "space_group": "Pnma", "share_of_atoms": 0.444, "formation_energy_eV_per_atom": -2.054, "structure_is_from": "the Materials Project"}], "energy_above_that_mixture_meV_per_atom": 16}, "notes_on_the_results": {"notes": ["Through its 6 O, Ba shares edges with 2 Ba and 4 Cd, and corners with 2 Cd. Through its 4 O, Cd shares edges with 2 Ba and 2 Cd, and corners with 1 Ba and 2 Cd (Cd–O–Cd 105°). That count leaves out K.", "No moments survive from a start with parallel spins.", "The band gap is indirect, from the zone-boundary point k = (0.5, 0.5, 0) to Γ. The least direct gap lies at Γ. Here k is in the reciprocal axes of the conventional cell."]}, "run_times": {"relaxation_and_ground_state": ["The learned potential PET-MAD, first guess at the structure, which DFT may not use (9 atoms): 11 s on 4 vCPUs (Intel Xeon).", "r²SCAN single point, 2 runs (9 atoms): 12 s (60 k-points, spin-polarised) and 14 s (225 k-points) on 4 vCPUs (Intel Xeon).", "r²SCAN relaxation (9 atoms, 60 k-points, 6 steps): 14 s on 4 vCPUs (Intel Xeon).", "r²SCAN single point with band energies, 2 runs (9 atoms, 60 k-points): 10 s (bands at 35 k-points) and 17 s (bands at 115 k-points) on 4 vCPUs (Intel Xeon).", "Together these used 5.2 vCPU-minutes."]}}